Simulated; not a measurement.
{"formula": "Sr3SbAs", "space_group": "P2_1/c", "property": "dielectric response", "method": {"name": "r²SCAN perturbation theory for the field, and r²SCAN+rVV10 finite displacements for the vibrations, at 0 K", "program": "dft", "known_error": "In our tests against measurements, in r²SCAN, electronic permittivities of main-group and closed-shell compounds were typically 4% too high (65 crystals), and static ones under 20 were 4% off (85, mostly measured at room temperature)."}, "notes": ["In our tests on crystals that have gaps under 1.5 eV and no Pb or Bi, the electronic permittivity was up to 40% off.", "The indices and the reflectance, at normal incidence, hold well below the gap and above the vibrations, and the polarisability is by Clausius and Mossotti's relation. A single permittivity is a mean over directions, and the single index and the reflectance follow from the mean electronic permittivity. The principal indices are listed lowest first, and the birefringence is their spread.", "Tensors have x along a and y in the plane of a and b, and a Born tensor is that of the atom at its site's listed position, with a row for each direction of the field. An element's sites are numbered in the structure's order.", "The listed frequencies are harmonic, at Γ and transverse, with each degenerate set given once. Stability away from Γ wasn't calculated.", "The values leave out spin–orbit coupling.", "The remaining notes are on the crystal's structure and ground state.", "Without spin–orbit coupling, a narrow gap in r²SCAN+rVV10 of a compound of Sb, Te, Hg or Tl can be too wide as well as too narrow."], "caution": "Some of these results are doubtful; see the notes after them.", "structure": {"cell": {"a": 9.286, "b": 8.591, "c": 8.911, "beta": 98.97}, "sites": [["Sr", "4e", 0.0545, 0.0062, 0.2206], ["Sr", "4e", 0.2677, 0.1136, 0.585], ["Sr", "4e", 0.3714, 0.7042, 0.483], ["Sb", "4e", 0.413, 0.0659, 0.2639], ["As", "4e", 0.0581, 0.7177, 0.0123]], "relaxed_in": "r²SCAN+rVV10", "starting_structure": "a calculated one from the Alexandria database"}, "values": {"static_permittivity": 15.5, "electronic_permittivity": 8.11, "ionic_permittivity": 7.43, "refractive_index": 2.85, "principal_refractive_indices": [2.834, 2.853, 2.854], "birefringence": 0.019, "reflectance_below_the_gap": 0.231, "electronic_polarisability_Å3_per_formula_unit": 29.5, "static_permittivity_tensor": [[14.5, 0, 0.6], [0, 15.7, 0], [0.6, 0, 16.4]], "electronic_permittivity_tensor": [[8.12, 0, 0.05], [0, 8.14, 0], [0.05, 0, 8.06]], "born_charges_e": [{"site": "Sr1", "mean": 2.02, "tensor": [[1.69, -0.24, -0.04], [-0.31, 2.24, -0.05], [-0.08, -0.17, 2.13]]}, {"site": "Sr2", "mean": 2.17, "tensor": [[2.79, -0.11, 0.13], [-0.06, 1.96, 0.3], [0.24, 0.5, 1.78]]}, {"site": "Sr3", "mean": 2.13, "tensor": [[2.17, -0.01, -0.11], [-0.06, 1.99, -0.45], [-0.16, -0.34, 2.25]]}, {"site": "Sb", "mean": -3.05, "tensor": [[-3.17, -0.02, 0.09], [-0.06, -2.84, 0.15], [0.1, 0.04, -3.13]]}, {"site": "As", "mean": -3.28, "tensor": [[-3.48, 0.04, -0.07], [0.04, -3.34, 0], [-0.1, -0.05, -3.02]]}], "infrared_active_frequencies_cm-1": [49, 57, 61, 73, 76, 86, 88, 91, 99, 100, 104, 107, 107, 108, 115, 115, 122, 125, 126, 126, 133, 137, 145, 150, 156, 158, 159], "permittivity_that_each_adds": [0.58, 0.1, 0.05, 0.05, 0.01, 0.02, 0.02, 0.16, 0.11, 0.49, 0.46, 0.55, 0.43, 0.0, 0.0, 0.77, 0.76, 0.0, 0.43, 0.71, 0.2, 0.01, 0.33, 0.03, 0.08, 0.15, 0.93], "other_optical_frequencies_cm-1": [55, 58, 63, 66, 72, 76, 80, 81, 83, 86, 87, 93, 93, 95, 102, 104, 113, 113, 119, 125, 125, 130, 131, 138, 141, 152, 158, 159, 171, 172], "highest_polar_longitudinal_frequency_cm-1": 192}, "ground_state": {"method": "r²SCAN+rVV10", "program": "dft", "energy_above_hull_meV_per_atom": 34, "magnetic_order": "none"}, "notes_on_the_results": {"notes": ["The least direct gap is only 0.93 eV in r²SCAN+rVV10, whose gaps are usually too narrow, so the electronic permittivity and the figures that grow with it may be too large. In our tests r²SCAN's ε∞ was 7% above measurement in GaAs, but 29% in Cu₂O, whose band edge has d states.", "Of the 7.43 that the ions add to the mean permittivity, 0.93 comes from the vibration at 159 cm⁻¹ (kinetic energy 70% As and 30% Sr), 0.77 from that at 115 cm⁻¹ (50% Sr and 50% Sb) and 0.76 from that at 122 cm⁻¹ (70% Sb and 26% Sr). The lowest vibration that adds 0.1 or more is at 49 cm⁻¹ (53% Sr, 31% As and 16% Sb), and adds 0.58. The polar vibrations' mean frequency, weighted by what each adds and taken over inverse squares, is 98 cm⁻¹.", "The lowest optical vibration's kinetic energy is 53% Sr, 31% As and 16% Sb, and the highest one's 56% As and 43% Sr.", "The structure's symmetry forbids piezoelectricity.", "The remaining notes are on the crystal's structure and ground state.", "Another structure of this formula, one built by analogy with a form of Ca₃SbAs, in space group Pmmn, lies 28 meV per atom below the crystal."]}, "run_times": {"this_property": ["r²SCAN+rVV10 finite-difference Γ-point phonons with their ground state (20 atoms, 36 k-points): 8.0 min on 16 vCPUs (Intel Xeon).", "r²SCAN DFPT permittivity and Born charges with their ground state (20 atoms, 36 k-points, further k-points of its own for the field's response): 7.0 min on 16 vCPUs (Intel Xeon).", "Together these used 4.0 vCPU-hours."]}}